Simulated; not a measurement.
{"formula": "Ba2Rh2In3", "space_group": "C2/m", "property": "Bader charges", "method": {"name": "r²SCAN, with Bader's analysis of the density", "program": "our DFT code", "known_error": "In our tests on over 100 crystals, our DFT code's and VASP's mean charges of an element differed by 0.01 e in the median, and by about 0.3 e at most, in perchlorates, where our DFT code's match a calculation with all the electrons."}, "notes": ["Sites are numbered by element in the order of the structure's list, and are given only where an element's atoms differ by 0.05 e or more.", "A Bader charge is not an oxidation state: in a salt it's usually smaller, and in an alloy it also counts how the atoms share the space.", "Our own script averages the atoms' charges, and gives any maximum of the density on a bond between two like atoms of a non-metal or metalloid to those atoms.", "Electrons between the atoms, as in an electride, count as an atom's unless the density has a maximum there."], "structure": {"cell": {"a": 11.587, "b": 4.377, "c": 8.278, "beta": 118.2}, "sites": [["Ba", "4i", 0.3603, 0, 0.2335], ["Rh", "4i", 0.3826, 0, 0.7914], ["In", "2a", 0, 0, 0], ["In", "4i", 0.1492, 0, 0.4385]], "relaxed_in": "r²SCAN", "starting_structure": "a calculated one from the Alexandria database"}, "values": {"mean_charges_e": {"Ba": 1.14, "Rh": -1.05, "In": -0.06}, "charges_of_unlike_sites_e": {"In1": 0.03, "In2": -0.11}, "mean_basin_volumes_Å3": {"Ba": 28.4, "Rh": 25.5, "In": 25.7}}, "ground_state": {"method": "r²SCAN", "program": "our DFT code", "energy_above_hull_meV_per_atom": 12, "magnetic_order": "none"}, "run_times": {"this_property": ["Our DFT code, r²SCAN single point with Bader charges (7 atoms, 480 k-points): 13 s on 16 vCPUs (AMD EPYC)."]}}